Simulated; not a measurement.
{"formula": "NaPtPuO6", "space_group": "P-31c", "property": "refractive index and optical absorption", "method": {"name": "r²SCAN by independent particles, moved to HSE06's gap, without excitons, local fields, phonons or spin–orbit coupling", "program": "dft", "known_error": "We have no test on magnets, and in our tests on 54 other crystals with direct gaps over 1.2 eV, it missed the refractive index measured below the gap by 3% on average."}, "notes": ["Spin–orbit coupling, which is left out, splits a partly filled f shell, and may change the gap and this spectrum markedly.", "The onsets share the error of HSE06's gap. We have no test on such magnets, and in our tests on four magnetic dioxides of actinides HSE06 missed the measured gap by 0.3 eV on average.", "The remaining notes are on the crystal's structure and ground state.", "A partly filled 5f shell has several states in r²SCAN, and a calculation can end in one that is up to 0.1 eV per atom above the lowest, with another gap and another ranking of the magnetic orders.", "r²SCAN puts the filled 5f levels of plutonium too high and the empty ones too low, so the real gap may be much wider than r²SCAN's, as it was by 1.5 to 2 eV in our tests of three dioxides.", "With spin–orbit coupling a gap in r²SCAN is usually too narrow, so it needn't be nearer the real one than the gap without.", "r²SCAN can choose the wrong magnetic order, or give one to a crystal that really has none."], "caution": "The crystal's structure or ground state is in some doubt; see the notes after the results.", "values": {"refractive_index_at_long_wavelengths": 2.46, "electronic_permittivity": 6.07, "refractive_index_at_589_nm": 2.91, "refractive_index_at_589_nm_by_polarisation": {"across c": 3.14, "along c": 2.39}, "birefringence_at_long_wavelengths": 0.487, "birefringence_at_589_nm": 0.752, "abbe_number": null, "onset_of_direct_absorption_at_1_per_μm_eV": 2.17, "onset_above_band_gap_eV": 0.09, "onset_of_direct_absorption_at_10_per_μm_eV": 2.27, "direct_absorption_at_589_nm_per_μm": 0, "efficiency_of_an_ideal_solar_cell_0.5_μm_thick_by_direct_absorption_percent": 18.4}, "structure": {"cell": {"a": 5.227, "c": 10.336}, "sites": [["Na", "2b", 0, 0, 0], ["Pt", "2c", "1/3", "2/3", 0.25], ["Pu", "2d", "2/3", "1/3", 0.25], ["O", "12i", 0.0017, 0.3543, 0.1443]], "relaxed_in": "r²SCAN", "starting_structure": "a calculated one from the Alexandria database"}, "ground_state": {"method": "r²SCAN", "program": "dft", "energy_above_hull_meV_per_atom": 110, "magnetic_order": "ferromagnetic", "kind_of_order_is_decided_in_this_method": false}, "notes_on_the_results": {"notes": ["Every transition is moved up by 1.01 eV, which makes the least direct gap 2.14 eV, as in HSE06. The band gap in HSE06 is 2.07 eV, and without phonons nothing is absorbed between the two.", "The transition across r²SCAN's least direct gap, at Γ, is forbidden or nearly so: its Kane energy 2|p|²/m is under 0.01 eV. The first transition at that point whose mean Kane energy is 1 eV or more lies 1.84 eV higher.", "The polarisations' onsets lie close together: their spread, from where one reaches 1 per μm to where all do, is 0.04 eV.", "Up to 9 eV, the mean ε₂, smoothed by 0.1 eV, has 9 peaks, of which the lowest in energy and the most prominent are 3.0 at 2.5 eV, 6.4 at 4.1 eV, 8.1 at 6.6 eV and 5.4 at 8.6 eV.", "The mean index rises by 0.0038 from 656 to 486 nm, for an Abbe number of 508.0, which doesn't count, since the crystal absorbs at or near those wavelengths.", "Sunlight (AM1.5G) offers 13.0 mA/cm² above the band gap of 2.07 eV, of which a film 500 nm thick on a mirror, with no reflection at its front, absorbs 11.3 by direct transitions. With only the radiative loss of a perfect absorber with that gap, a film's efficiency would be 18.4%.", "In a magnet one shift for all transitions is crude, and those within an ion's own shell, which colour many such crystals, are missing. With Pu, spin–orbit coupling could lower the edge by anything from almost nothing to about 1.2 eV, and no value from this spectrum is corrected for that. If p, d or f levels of Pt and Pu form a band edge, spin–orbit coupling mixes them, which can brighten a weak or forbidden transition, though not one that parity forbids. r²SCAN misplaces the f levels of Pu, so the transitions from or to them are unreliable.", "The remaining notes are on the crystal's structure and ground state.", "The ground state's moments on plutonium are the spins alone, without the orbital moments that spin–orbit coupling brings. The real moments on plutonium, and their order, may be quite different, or they may vanish.", "The magnetic order is undecided, since the lowest states are too close to rank with confidence."]}, "run_times": {"this_property": ["HSE06 single point, 2 runs (18 atoms, 32 k-points, spin-polarised): 42 s to 1.9 min each on 16 vCPUs.", "PBEsol+U single point, 2 runs (18 atoms, 12 k-points, spin-polarised): 28 to 29 s each on 4 vCPUs (Intel Xeon).", "PBEsol+U search for the lowest filling of the orbitals (18 atoms, 12 k-points, spin-polarised, light settings): 6.5 min on 4 vCPUs (Intel Xeon).", "r²SCAN single point with independent-particle optics, 2 runs (18 atoms, 196 k-points, spin-polarised): 35 s (1 k-point for the optics, 58 empty bands) and 7.1 min (88 empty bands, k·p interpolation between the k-points) on 16 vCPUs (Intel Xeon).", "Together these used 3.3 vCPU-hours."]}}